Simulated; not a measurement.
{"formula": "AgVS2", "space_group": "C2/m", "property": "effective masses", "method": {"name": "r²SCAN without spin–orbit coupling or phonons, as the bare bands' conductivity masses, averaged over each edge's carriers at 300 K", "program": "The DFT code and BoltzTraP2 26.3.1"}, "notes": ["A carrier's mass is the harmonic mean over directions.", "The distance to the next band is the least at one k-point, among the states within 0.1 eV of the edge.", "The moments are held in their order, which a real crystal may have lost at 300 K. Another order, even of nearly the same energy, can halve or double a heavy mass.", "The remaining notes are on the crystal's structure and ground state.", "r²SCAN can choose the wrong magnetic order, or give one to a crystal that really has none."], "caution": "Some of these results are doubtful; see the notes after them.", "values": {"electron_mass_mₑ": 4.4, "electron_masses_by_direction_mₑ": {"along a": 2.6, "along b": 3.8, "normal to the ab plane": 36}, "electron_density_of_states_mass_mₑ": 4.8, "effective_density_of_conduction_states_at_300_K_per_cm3": 2.6e+20, "distance_to_the_next_conduction_band_of_its_spin_eV": 0.04, "hole_mass_mₑ": 1.4, "hole_masses_by_direction_mₑ": {"along a": 0.76, "along b": 1.5, "normal to the ab plane": 9.0}, "hole_density_of_states_mass_mₑ": 1.7, "effective_density_of_valence_states_at_300_K_per_cm3": 5.4e+19, "distance_to_the_next_valence_band_of_its_spin_eV": 0.23}, "structure": {"cell": {"a": 14.148, "b": 3.561, "c": 5.934, "beta": 100.73}, "sites": [["Ag", "4i", 0.0267, 0, 0.2567], ["V", "4i", 0.2493, 0, 0.2195], ["S", "4i", 0.1468, 0, 0.8624], ["S", "4i", 0.3412, 0, 0.6201]], "relaxed_in": "r²SCAN", "starting_structure": "a calculated one from the Alexandria database"}, "ground_state": {"method": "r²SCAN", "program": "dft", "energy_above_hull_meV_per_atom": 13, "magnetic_order": "antiferromagnetic"}, "notes_on_the_results": {"notes": ["HSE06 puts a band edge in another valley, so the masses may differ from these.", "The gap of these bands, 0.47 eV, is well under HSE06's, 1.46, but HSE06 can overstate the gaps of such compounds, so either may be the nearer.", "The real crystal may be a metal, without these band edges.", "The magnetic cell is twice as large as the crystal's primitive cell. That folds the bands, so the next band can be the same one, brought from another wavevector.", "The remaining notes are on the crystal's structure and ground state.", "The crystal's relaxation began in space group P-1 with 8 atoms in the primitive cell, and ended within 0.03 Å of the higher symmetry of space group C2/m.", "Another structure of this formula, one built by analogy in space group P6_3/mmc, lies 6 meV per atom below the crystal.", "Against the structure on which the magnetic orders were first compared, the lowest one's relaxation strains the crystal by up to 4.4% and shifts atoms by up to 0.11 Å.", "Without a U, the gap in r²SCAN of a compound with moments on an open d shell can be several times too narrow."], "on_the_method": {"known_error": "We have no test on magnets or on bands as narrow as its electrons', whose masses depend strongly on the functional, and whose real carriers often hop as small polarons."}}, "run_times": {"this_property": ["r²SCAN single point with band energies, 6 runs (16 atoms, 165 k-points, spin-polarised): from 21 s (bands at 1 k-point) to 92 s (bands at 320 k-points) on 16 vCPUs (Intel Xeon), summing to 5.1 min.", "BoltzTraP2, band interpolation and Boltzmann transport (16 atoms, 10 bands, 631 irreducible k-points): 17 s on 4 vCPUs (AMD EPYC).", "Together these used 82 vCPU-minutes."]}}